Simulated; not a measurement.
{"formula": "NaLiCuH3", "space_group": "P2_1/m", "property": "refractive index and optical absorption", "method": {"name": "r²SCAN by independent particles, moved to HSE06's gap, without excitons, local fields, phonons or spin–orbit coupling", "program": "dft", "known_error": "In our tests on 54 crystals with direct gaps over 1.2 eV, it missed the refractive index measured below the gap by 3% on average, while Abbe numbers were about a quarter too high, and absorption near the edge was often only half the measured."}, "notes": ["The onsets share the error of HSE06's gap. In our tests on 80 compounds of Cu or Ag, HSE06 missed the measured gap by 0.35 eV on average, and was usually too narrow.", "Coordinates of k are in the reciprocal axes of the conventional cell.", "The remaining notes are on the crystal's structure and ground state.", "The gap in r²SCAN is typically 20 to 30% too narrow, by our tests."], "structure": {"cell": {"a": 6.425, "b": 3.03, "c": 7.218, "beta": 103.04}, "sites": [["Na", "2e", 0.2026, 0.25, 0.2069], ["Li", "2e", 0.6394, 0.25, 0.1327], ["Cu", "2e", 0.088, 0.25, 0.6231], ["H", "2e", 0.1158, 0.25, 0.8475], ["H", "2e", 0.5656, 0.25, 0.8618], ["H", "2e", 0.8307, 0.25, 0.4682]], "relaxed_in": "r²SCAN", "starting_structure": "a calculated one from the Alexandria database"}, "values": {"refractive_index_at_long_wavelengths": 1.97, "electronic_permittivity": 3.88, "refractive_index_at_589_nm": 2.08, "refractive_index_at_589_nm_by_polarisation": {"at 28° from a": 1.87, "at 41° from c": 2.07, "along b": 2.29}, "birefringence_at_long_wavelengths": 0.308, "birefringence_at_589_nm": 0.423, "abbe_number": 11, "onset_of_direct_absorption_at_1_per_μm_eV": 3.7, "onset_above_band_gap_eV": 0.51, "onset_of_direct_absorption_at_10_per_μm_eV": 3.71, "direct_absorption_at_589_nm_per_μm": 0, "efficiency_of_an_ideal_solar_cell_0.5_μm_thick_by_direct_absorption_percent": 0.5}, "ground_state": {"method": "r²SCAN", "program": "dft", "energy_above_hull_meV_per_atom": 65, "magnetic_order": "none"}, "notes_on_the_results": {"notes": ["Every transition is moved up by 1.02 eV, which makes the least direct gap 3.70 eV, as in HSE06. The band gap in HSE06 is 3.20 eV, and without phonons nothing is absorbed between the two.", "The transition across r²SCAN's least direct gap, at a point near k = (0, 0.37, 0.5), is allowed: its Kane energy 2|p|²/m is 3.15 eV, as a mean over polarisations.", "Some polarisation reaches 1 per μm at 3.70 eV, and at 4.07 eV all of them do, a spread of 0.37 eV. The first polarisation lies along b and the last at 10° from c, 90° apart.", "Up to 11 eV, the mean ε₂, smoothed by 0.1 eV, has peaks of 6.4 at 3.9 eV, 3.7 at 4.7 eV, 4.3 at 6.3 eV and 3.1 at 9.0 eV.", "Sunlight (AM1.5G) offers 1.1 mA/cm² above the band gap of 3.20 eV, of which a film 500 nm thick on a mirror, with no reflection at its front, absorbs 0.2 by direct transitions. With only the radiative loss of a perfect absorber with that gap, a film's efficiency would be 0.5%. With so indirect a gap a real film also absorbs with a phonon's help, as silicon does, and could be far more efficient."]}, "run_times": {"this_property": ["HSE06 single point with band energies (12 atoms, 72 k-points, bands at 9 k-points): 14 s on 16 vCPUs (Intel Xeon).", "r²SCAN single point with independent-particle optics (12 atoms, 120 k-points, 67 bands, k·p interpolation between the k-points): 42 s on 4 vCPUs (Intel Xeon).", "r²SCAN single point with independent-particle optics (12 atoms, 120 k-points, 1 k-point for the optics, 19 empty bands): 15 s on 4 vCPUs (Intel Xeon).", "Together these used 7.5 vCPU-minutes."]}}